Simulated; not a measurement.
{"material": "amorphous SiO₂/largely crystalline HfO₂ with an oxide layer of 75% Lu and 25% Ge", "family": "dipole layers between amorphous silica and largely crystalline hafnia", "design": {"dopant": "Ge", "codopant": "Lu", "share": 75}, "added_cations_1e14_per_cm2": {"Ge": 1.81, "Lu": 5.44}, "method": "Learned potentials made this structure. NEP89 quenched the two films, and PET-MAD relaxed them, and then, with every mass set to 25 u, melted the middle of the stack at 5000 K, held it at 3200 K for 4.5 ps, cooled it to 1400 K in 9 ps and then to 100 K, and relaxed it. r²SCAN at 500 eV (PAW, Γ point, dipole correction) then relaxed it for up to 12 steps, towards 0.12 eV/Å. Atoms tagged 0 stayed where the potentials put them, and those tagged 2 moved as one body. The undoped stacks' and crystalline oxides' values were calculated beforehand in the DFT code, with the same PAW files. A threshold shift is the vacuum step of a blank, which is the same stack with a layer of HfO₂, less this stack's.", "check_against_measurements": "This method missed its check: for six elements, differences between mean shifts were 0.32 V off, where 0.25 was allowed and predicting no change gives 0.44. That supports a large change's direction, and not its size. The other quantities are unchecked. No measured shift was compared for Ge. No measured shift was compared for Lu.", "limits": "There is no silicon channel, gate metal or fixed charge, and the layer was put at the interface by hand. The potentials have no explicit long-range electrostatics. PET-MAD's energies favour large dipoles more than r²SCAN's do, so it probably exaggerates differences between layers. The slab's free faces can set its gap. The melt's height is fixed by an assumed volume for each oxide, which the added thickness mostly repeats.", "note": "This is one small glass. Its step scatters from glass to glass by 0.6 to 1.2 V, depending on the layer, so only the mean of many is a prediction. A state's shares are as the DFT code divides it among the atoms, and another division would give other shares.", "zero_of_the_shifts": "The blank only adds HfO₂ to HfO₂, which should shift nothing, yet its vacuum step lies 0.26 ± 0.05 V from that of the stack with no layer, for an unknown cause. So the zero of these shifts is unsure by about that much, and those from the blank were mostly more negative than the measured ones. This layer's mean shift is negative from the blank and positive from the stack with no layer, so the calculation doesn't show which way it moves a threshold.", "threshold_shift_of_all_cells_V": {"mean": -0.256, "standard_error": 0.082, "cells": 127, "mean_from_the_stack_with_no_layer": 0.015}, "r2SCAN": {"vacuum_step_hafnia_less_silica_eV": -0.69, "slab_gap_eV": 4.37, "highest_filled_state_shares": {"Si": 0.01, "O": 0.93, "Hf": 0.03, "Lu": 0.03, "Ge": 0.0}, "lowest_empty_state_shares": {"Si": 0.08, "O": 0.58, "Hf": 0.17, "Lu": 0.06, "Ge": 0.11}, "threshold_shift_V": -1.285, "largest_force_left_eV_per_angstrom": 0.103, "dopants": {"Ge": {"effective_coordination_number": 4.41, "oxygen_bond_angstrom": 1.798, "share_of_its_oxygens_on_Si": 0.44, "share_of_its_oxygens_on_Hf": 0.33}, "Lu": {"effective_coordination_number": 5.11, "oxygen_bond_angstrom": 2.221, "share_of_its_oxygens_on_Si": 0.42, "share_of_its_oxygens_on_Hf": 0.62}}, "Si_O_Si_bridges": 39, "oxygens_on_one_Si": 18, "O_O_bonds": 0}, "structure_from_the_learned_potentials": {"cell_angstrom": [10.5, 10.5, 29.0], "elements": "Si Si O O O Si O Si Si O O Si O O Si O O O O O O Si O O Si Si Si Si O O O Si O O O O Si O Si O O O O O Si O O O Si O O Si O Si O O Si O O O Si O Si O O O O O Si O Si O O O O Hf O Hf O Hf O O Hf O Hf Hf O O Hf O O O Hf O Hf O Hf O O O Hf O Hf O Hf Hf O Hf O O O O O O O O O O O O Hf O O O O Hf Hf O O Hf O O O Hf Hf Hf O Hf O O Hf O O O Lu Lu O Lu O Ge O O Lu Lu Lu O Ge O O O O O O O O", "tags": "011011000100011110110110101111011001110111111100100100111010000011000100212111112222122221121212211111221112212111212121221212121222212221112211111111111111111111111", "positions_angstrom": [[5.265, 9.789, 6.156], [7.504, 5.783, 9.134], [2.046, 2.648, 16.278], [4.364, 3.748, 6.561], [8.5, 5.254, 10.295], [10.321, 4.683, 13.15], [2.082, 4.79, 7.212], [4.171, 7.804, 8.17], [0.012, 1.104, 6.883], [0.733, 0.182, 11.523], [4.382, 6.175, 7.889], [0.307, 8.926, 5.892], [2.952, 1.602, 7.366], [8.208, 2.377, 12.567], [8.188, 9.236, 10.977], [6.18, 0.662, 15.59], [3.706, 0.004, 15.395], [5.263, 8.869, 7.534], [9.419, 2.709, 10.353], [8.261, 0.367, 10.734], [6.665, 4.502, 8.682], [2.318, 0.516, 11.426], [1.778, 2.928, 9.109], [0.81, 10.486, 5.995], [8.122, 1.942, 10.966], [8.231, 9.89, 6.128], [5.697, 8.304, 19.249], [5.552, 7.657, 10.679], [3.662, 4.652, 12.922], [7.575, 8.874, 14.759], [0.596, 0.721, 8.381], [7.502, 3.728, 13.292], [4.625, 1.98, 17.181], [3.448, 6.298, 5.52], [4.139, 8.991, 5.23], [6.586, 8.848, 11.119], [8.947, 9.246, 14.068], [6.743, 2.549, 10.507], [2.056, 1.378, 8.699], [0.706, 5.571, 14.132], [8.986, 8.416, 9.778], [3.727, 3.988, 18.541], [6.457, 6.834, 9.658], [6.316, 4.436, 12.507], [9.803, 4.303, 10.21], [2.351, 1.867, 12.402], [1.498, 8.148, 5.1], [10.365, 4.466, 8.688], [4.707, 1.303, 15.755], [6.758, 9.815, 5.47], [2.825, 8.132, 7.311], [5.809, 3.462, 9.57], [8.307, 6.558, 7.981], [2.994, 7.885, 5.704], [4.248, 8.094, 9.769], [2.814, 0.602, 9.894], [4.862, 4.997, 11.976], [8.932, 0.849, 6.52], [8.891, 9.043, 12.427], [9.318, 9.075, 5.202], [3.603, 5.219, 6.781], [0.397, 2.699, 6.773], [4.455, 2.186, 7.168], [5.073, 0.924, 6.331], [4.752, 4.268, 10.484], [0.139, 4.749, 11.534], [5.297, 2.321, 8.567], [10.45, 8.149, 7.31], [1.056, 3.74, 7.881], [3.342, 10.133, 12.395], [9.045, 8.014, 8.139], [8.076, 9.159, 7.562], [2.104, 5.622, 23.84], [2.844, 0.014, 18.025], [9.099, 5.622, 23.836], [9.168, 8.344, 18.293], [3.628, 6.599, 17.976], [2.41, 8.408, 18.353], [0.386, 4.551, 18.245], [7.43, 0.604, 19.569], [9.092, 2.812, 23.896], [2.098, 0.371, 23.846], [0.35, 1.663, 23.474], [0.354, 0.41, 21.89], [9.16, 3.327, 18.501], [9.106, 9.501, 22.376], [9.104, 0.373, 23.848], [0.349, 3.136, 22.088], [3.851, 6.912, 23.472], [7.421, 2.119, 18.016], [5.854, 9.611, 20.216], [5.601, 8.062, 23.899], [7.385, 5.95, 19.863], [5.597, 0.371, 23.832], [0.089, 1.27, 13.068], [7.359, 0.404, 21.89], [2.102, 4.249, 22.368], [9.081, 4.537, 20.23], [2.13, 1.87, 19.774], [0.213, 1.876, 18.061], [5.667, 3.317, 18.373], [5.38, 6.989, 20.13], [9.096, 4.247, 22.37], [7.337, 5.658, 21.89], [0.478, 5.955, 19.772], [3.668, 0.656, 19.721], [7.072, 3.32, 14.77], [5.594, 4.251, 22.372], [2.104, 2.814, 23.897], [7.07, 7.685, 18.583], [2.101, 8.064, 23.898], [0.212, 9.779, 18.101], [8.951, 3.594, 16.487], [5.508, 1.62, 19.68], [7.356, 8.382, 22.087], [2.0, 8.552, 16.412], [5.596, 5.62, 23.85], [9.068, 1.764, 19.935], [3.839, 0.402, 21.885], [2.883, 5.597, 15.679], [5.602, 9.493, 22.369], [5.594, 2.812, 23.897], [2.001, 4.532, 20.272], [3.852, 8.378, 22.079], [9.08, 9.732, 20.147], [3.846, 1.662, 23.466], [1.886, 3.199, 18.149], [3.848, 3.126, 22.071], [5.671, 4.485, 20.168], [7.35, 6.911, 23.474], [0.354, 8.382, 22.077], [0.356, 5.659, 21.885], [7.344, 3.132, 22.077], [0.282, 0.551, 19.703], [0.354, 6.915, 23.468], [2.103, 9.5, 22.37], [3.855, 5.655, 21.888], [3.73, 5.614, 19.808], [1.415, 0.569, 14.348], [2.118, 9.719, 20.228], [7.347, 1.665, 23.468], [9.106, 8.062, 23.9], [5.673, 7.002, 15.882], [7.45, 4.73, 18.277], [8.016, 1.741, 15.865], [1.475, 0.211, 16.48], [7.754, 9.978, 17.808], [2.451, 3.943, 14.454], [9.191, 0.45, 14.323], [3.132, 0.741, 13.789], [0.584, 7.277, 18.146], [8.917, 7.0, 16.719], [6.282, 9.031, 16.326], [7.588, 5.306, 16.172], [0.594, 7.045, 15.814], [2.241, 7.04, 19.999], [4.376, 5.982, 16.469], [5.052, 6.633, 11.82], [10.251, 8.568, 14.68], [4.704, 8.855, 18.12], [9.157, 7.018, 19.849], [0.305, 3.171, 13.598], [5.487, 4.606, 16.703], [8.715, 4.839, 13.45], [4.124, 2.155, 14.417]]}, "structure_after_r2SCAN": {"cell_angstrom": [10.5, 10.5, 29.0], "elements": "Si Si O O O Si O Si Si O O Si O O Si O O O O O O Si O O Si Si Si Si O O O Si O O O O Si O Si O O O O O Si O O O Si O O Si O Si O O Si O O O Si O Si O O O O O Si O Si O O O O Hf O Hf O Hf O O Hf O Hf Hf O O Hf O O O Hf O Hf O Hf O O O Hf O Hf O Hf Hf O Hf O O O O O O O O O O O O Hf O O O O Hf Hf O O Hf O O O Hf Hf Hf O Hf O O Hf O O O Lu Lu O Lu O Ge O O Lu Lu Lu O Ge O O O O O O O O", "tags": "011011000100011110110110101111011001110111111100100100111010000011000100212111112222122221121212211111221112212111212121221212121222212221112211111111111111111111111", "positions_angstrom": [[5.265, 9.789, 6.156], [7.529, 5.765, 9.138], [2.281, 2.193, 16.192], [4.364, 3.748, 6.561], [8.521, 5.214, 10.297], [10.433, 4.375, 13.15], [2.082, 4.79, 7.212], [4.171, 7.804, 8.17], [0.012, 1.104, 6.883], [0.836, -0.017, 11.421], [4.382, 6.175, 7.889], [0.307, 8.926, 5.892], [2.952, 1.602, 7.366], [8.306, 2.218, 12.506], [8.247, 9.117, 10.998], [6.352, 0.156, 15.421], [3.835, -0.399, 15.257], [5.263, 8.869, 7.534], [9.403, 2.629, 10.218], [8.342, 0.244, 10.754], [6.665, 4.502, 8.682], [2.42, 0.331, 11.343], [1.781, 2.925, 9.11], [0.81, 10.486, 5.995], [8.18, 1.823, 10.909], [8.231, 9.89, 6.128], [5.95, 7.728, 19.174], [5.579, 7.594, 10.714], [3.864, 4.445, 12.996], [7.817, 8.397, 14.702], [0.596, 0.721, 8.381], [7.604, 3.515, 13.296], [4.896, 1.521, 17.026], [3.448, 6.298, 5.52], [4.139, 8.991, 5.23], [6.643, 8.761, 11.182], [9.154, 8.886, 14.033], [6.797, 2.433, 10.461], [2.056, 1.378, 8.699], [0.911, 5.207, 14.085], [9.023, 8.353, 9.765], [3.971, 3.421, 18.49], [6.484, 6.815, 9.664], [6.496, 4.356, 12.522], [9.793, 4.223, 10.189], [2.453, 1.621, 12.394], [1.498, 8.148, 5.1], [10.365, 4.466, 8.688], [4.901, 0.85, 15.602], [6.758, 9.815, 5.47], [2.825, 8.132, 7.311], [5.874, 3.415, 9.578], [8.307, 6.558, 7.981], [2.994, 7.885, 5.704], [4.287, 8.055, 9.782], [2.876, 0.564, 9.819], [5.01, 4.895, 12.03], [8.932, 0.849, 6.52], [9.047, 8.841, 12.381], [9.318, 9.075, 5.202], [3.603, 5.219, 6.781], [0.397, 2.699, 6.773], [4.455, 2.186, 7.168], [5.073, 0.924, 6.331], [4.855, 4.2, 10.539], [0.14, 4.551, 11.534], [5.297, 2.321, 8.567], [10.45, 8.149, 7.31], [1.056, 3.74, 7.881], [3.452, 9.889, 12.23], [9.045, 8.014, 8.139], [8.076, 9.159, 7.562], [2.348, 5.018, 23.758], [3.081, -0.485, 17.942], [9.344, 5.018, 23.755], [9.398, 7.811, 18.255], [3.883, 6.082, 17.93], [2.677, 7.869, 18.294], [0.621, 4.023, 18.174], [7.651, 0.041, 19.491], [9.337, 2.209, 23.814], [2.342, -0.232, 23.764], [0.595, 1.06, 23.392], [0.598, -0.194, 21.809], [9.408, 2.779, 18.417], [9.35, 8.897, 22.295], [9.348, -0.23, 23.766], [0.594, 2.533, 22.006], [4.096, 6.308, 23.391], [7.659, 1.573, 17.926], [6.144, 9.02, 20.146], [5.845, 7.458, 23.818], [7.63, 5.374, 19.799], [5.841, -0.232, 23.751], [0.199, 0.935, 13.038], [7.603, -0.199, 21.808], [2.346, 3.646, 22.287], [9.317, 3.949, 20.155], [2.351, 1.317, 19.728], [0.48, 1.344, 17.982], [5.907, 2.785, 18.29], [5.621, 6.424, 20.07], [9.341, 3.644, 22.289], [7.582, 5.054, 21.809], [0.729, 5.411, 19.706], [3.881, 0.111, 19.664], [7.171, 2.978, 14.728], [5.838, 3.648, 22.291], [2.348, 2.21, 23.815], [7.308, 7.088, 18.498], [2.346, 7.46, 23.817], [0.382, 9.278, 17.989], [9.183, 3.093, 16.394], [5.728, 1.042, 19.558], [7.6, 7.779, 22.006], [2.249, 8.072, 16.362], [5.841, 5.016, 23.769], [9.307, 1.194, 19.833], [4.084, -0.201, 21.803], [3.07, 5.13, 15.663], [5.846, 8.89, 22.288], [5.838, 2.208, 23.815], [2.236, 3.964, 20.183], [4.097, 7.775, 21.998], [9.321, 9.156, 20.072], [4.09, 1.059, 23.385], [2.12, 2.674, 18.087], [4.093, 2.522, 21.99], [5.928, 3.908, 20.09], [7.595, 6.308, 23.393], [0.598, 7.779, 21.996], [0.6, 5.056, 21.804], [7.588, 2.528, 21.996], [0.514, -0.001, 19.619], [0.598, 6.312, 23.387], [2.347, 8.896, 22.289], [4.1, 5.052, 21.807], [3.975, 5.053, 19.739], [1.546, 0.212, 14.266], [2.355, 9.14, 20.129], [7.591, 1.062, 23.387], [9.351, 7.458, 23.818], [5.855, 6.557, 15.766], [7.719, 4.176, 18.205], [8.145, 1.338, 15.762], [1.682, -0.294, 16.406], [7.938, 9.418, 17.759], [2.607, 3.534, 14.391], [9.336, 0.088, 14.308], [3.26, 0.399, 13.697], [0.829, 6.78, 18.103], [9.189, 6.522, 16.622], [6.489, 8.564, 16.247], [7.833, 4.855, 16.13], [0.798, 6.638, 15.753], [2.489, 6.476, 19.939], [4.594, 5.516, 16.394], [5.121, 6.539, 11.851], [10.494, 8.238, 14.606], [4.947, 8.33, 18.073], [9.397, 6.441, 19.776], [0.386, 2.841, 13.512], [5.727, 4.188, 16.712], [8.853, 4.576, 13.574], [4.346, 1.745, 14.284]]}, "run_times": ["melt and quench of 2 cells with the learned potential PET-MAD, 64 runs (165 atoms): 2,014 to 6,081 s each on 4 vCPUs (AMD EPYC, Intel Xeon).", "r²SCAN relaxation, 128 runs (165 atoms): 111 to 1,196 s each on 16 vCPUs (AMD EPYC, Intel Xeon).", "HSE06 single point, 4 runs (165 atoms): 721 to 975 s each on 16 vCPUs (AMD EPYC, Intel Xeon)."]}